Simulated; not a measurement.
{"formula": "MnFeSe4", "space_group": "P2/m", "property": "magnetic moments under pressure", "method": {"name": "r²SCAN+rVV10, from cells of slightly less and more volume with the shape and atoms relaxed, at 0 K", "program": "dft", "known_error": "In our tests of r²SCAN on three strongly magnetic metals, the net moment's fall with pressure was within 12% of the measured one in two of them, but three times too small in YFe₂, and in 29 crystals whose d ln m/d ln V was 1 or more, another meta-GGA found no magnetic order in half, and typically differed by a factor of two in the rest."}, "notes": ["Its molecules, chains or layers are only weakly bound to one another, so the modulus, and any slope per GPa, is rough.", "The remaining notes are on the crystal's structure and ground state.", "Without a U, r²SCAN+rVV10 can turn an insulating sulfide or selenide with moments into a metal, as r²SCAN did GaV₄S₈ in our tests, though most such metals had no gap in HSE06 either.", "r²SCAN+rVV10 can give a metal moments that are too large, or that the real one lacks, and can choose the wrong order."], "caution": "The crystal's structure or ground state is in some doubt; see the notes after the results.", "structure": {"cell": {"a": 6.082, "b": 3.557, "c": 5.583, "beta": 89.77}, "sites": [["Mn", "1a", 0, 0, 0], ["Fe", "1e", 0.5, 0.5, 0], ["Se", "2m", 0.3407, 0, 0.241], ["Se", "2n", 0.1724, 0.5, 0.7519]], "relaxed_in": "r²SCAN+rVV10", "starting_structure": "a calculated one from the Alexandria database"}, "values": {"log_moment_slope_with_log_volume": 0.47, "hydrostatic_bulk_modulus_GPa": 33.4}, "ground_state": {"method": "r²SCAN+rVV10", "program": "dft", "energy_above_hull_meV_per_atom": 58, "magnetic_order": "ferrimagnetic", "kind_of_order_is_decided_in_this_method": false}, "notes_on_the_results": {"notes": ["With 2% less and more volume (steps of 0.02 in ln V), and the shape and atoms relaxed, in the same magnetic order, the pressure changes by +0.74 and −0.60 GPa, which is a bulk modulus of 33.4 GPa. Each 1% of volume changes a by 0.10%, b by 0.10% and c by 0.80%, and the angles too.", "The integral of the spin density's size, which is 1.11 μB per atom, changes by −1.04% when squeezed and by +0.85% when stretched, so d ln m/d ln V is 0.47. The net moment changes by +0.024 and −0.017 μB per formula unit.", "The remaining notes are on the crystal's structure and ground state.", "The crystal's relaxation moved far from the starting structure.", "The magnetic order is undecided, since the lowest states are too close to rank with confidence.", "In its magnetic order, a distortion shifts atoms by up to 0.02 Å, which is averaged out in the structure that is given."]}, "run_times": {"this_property": ["r²SCAN+rVV10 relaxation in a fixed cell, 9 runs (24 atoms, 180 k-points, spin-polarised): from 82 s (1 step) to 5.7 min (4 steps) on 16 vCPUs, summing to 28 min."]}}